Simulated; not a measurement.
{"formula": "CaTi2O5", "space_group": "Pbam", "property": "relaxed structure and formation energy", "method": {"name": "r²SCAN", "program": "dft", "known_error": "On oxides and halides in our tests, it missed measured formation enthalpies by 0.07 eV per atom and volumes by 1% on average. Its competing phases and elements may have used any of our builds. Put on one zero, their energies agreed within 0.13 meV per atom in nine of ten, but about one magnetic run in fifty ended in another state."}, "notes": ["A learned potential took the relaxation's first steps, and DFT finished it. No distortion of lower symmetry was looked for, except any that an order of spins or orbitals brings, so the crystal may be unstable against one.", "The hull is built from a list of measured and predicted phases of these elements, in the same method. Most of those were relaxed by a learned potential and then loosely by DFT, which in a few left the potential's cell as it was.", "In our tests the cohesive energies of 22 transition metals missed by 0.4 eV per atom on average, and a compound carries its elements' errors in proportion.", "A label such as Ti1 counts that element's sites, in the structure's order.", "The formation energy is relative to fcc Ca, ω-Ti (lower in r²SCAN than its usual form) and O₂ molecules.", "In a wide-gap oxide of Ti, V, Nb, Ta, Mo or W, the gap in r²SCAN is typically 0 to 15% below the measured edge of absorption, by our tests."], "structure": {"cell": {"a": 7.559, "b": 8.531, "c": 5.854}, "sites": [["Ca", "4g", 0.1362, 0.3353, 0], ["Ti", "4e", 0, 0, 0.2407], ["Ti", "4h", 0.1152, 0.6424, 0.5], ["O", "4f", 0, 0.5, 0.2871], ["O", "4g", 0.1566, 0.0564, 0], ["O", "4h", 0.1585, 0.0742, 0.5], ["O", "8i", 0.1046, 0.7946, 0.2606]], "relaxed_in": "r²SCAN", "before_relaxation": {"source": "a guess, made by putting other elements into another crystal's structure, and relaxing or resizing it with learned potentials", "space_group": "Pbam", "cell": {"a": 7.546, "b": 8.55, "c": 5.849}, "sites": [["Ca", "4g", 0.1364, 0.3346, 0], ["Ti", "4e", 0, 0, 0.2415], ["Ti", "4h", 0.1149, 0.6424, 0.5], ["O", "4f", 0, 0.5, 0.2867], ["O", "4g", 0.157, 0.0558, 0], ["O", "4h", 0.1582, 0.0722, 0.5], ["O", "8i", 0.1037, 0.7941, 0.2606]]}}, "values": {"formation_energy_eV_per_atom": -3.408, "energy_above_hull_meV_per_atom": 0, "cohesive_energy_eV_per_atom": 6.62, "band_gap_eV": 3.1, "gap_is_direct": false, "least_direct_gap_eV": 3.14, "density_g_per_cm3": 3.8, "volume_Å3_per_atom": 11.8, "magnetic_order": "none", "dimensions_of_bonding": 3, "is_polar": false, "nearest_neighbours_Å": {"Ti–O": 1.81, "Ca–O": 2.38}, "neighbours": {"Ca": "8 O at 2.38 to 2.62 Å", "Ti1": "6 O (2 at 1.90, 2 at 1.93 and 2 at 2.03 Å) [TiO₆ octahedron, angles 84 to 96°]", "Ti2": "5 O (1 at 1.81, 2 at 1.91 and 2 at 1.95 Å) [TiO₅ square pyramid]", "O1 and O2": "2 Ti at 1.90 to 1.95 Å (96 to 100° apart) and 2 Ca at 2.38 to 2.45 Å", "O3": "3 Ti (1 at 1.81 and 2 at 2.03 Å)", "O4": "2 Ti at 1.91 and 1.93 Å (133° apart) and 2 Ca at 2.51 and 2.62 Å"}, "shortest_distances_of_other_pairs_Å": {"Ti–Ti": 2.82, "Ca–Ti": 3.35, "Ca–Ca": 3.48}, "lowest_mixture_of_other_formulas": [{"formula": "CaTiO3", "space_group": "Pnma", "share_of_atoms": 0.625, "formation_energy_eV_per_atom": -3.447, "structure_is_from": "the Materials Project"}, {"formula": "TiO2", "space_group": "I4_1/amd", "share_of_atoms": 0.375, "formation_energy_eV_per_atom": -3.326, "structure_is_from": "the Materials Project"}], "energy_above_that_mixture_meV_per_atom": -7}, "notes_on_the_results": {"notes": ["Through its 8 O, Ca shares edges with 3 Ca and 6 Ti, and corners with 2 Ca and 4 Ti. Through its 6 O, Ti1 shares edges with 4 Ca and 2 Ti, and corners with 4 Ti (Ti–O–Ti 131 to 133°). Through its 5 O, Ti2 shares edges with 2 Ca and 1 Ti, and corners with 4 Ca and 4 Ti (Ti–O–Ti 131 to 133°).", "The TiO₂ in the mixture lies 14 meV per atom below its usual form, which is in space group P4_2/mnm (COD 9001681).", "Another structure of this formula, one from the Materials Project in space group Pmmn, lies 24 meV per atom above the crystal.", "The relaxed crystal is itself among the listed phases, one built by analogy with a form of CaGe₂O₅.", "No moments survive from a start with parallel spins.", "The band gap is indirect, from the zone-boundary point k = (0, 0.5, 0) to Γ. The least direct gap lies at Γ. Here k is in the reciprocal axes of the conventional cell."]}, "run_times": {"relaxation_and_ground_state": ["The learned potential PET-MAD, first guess at the structure, which DFT may not use (32 atoms): 12 s on 4 vCPUs (Intel Xeon).", "r²SCAN single point (32 atoms, 24 k-points, spin-polarised): 23 s on 4 vCPUs (AMD EPYC).", "r²SCAN single point (32 atoms, 120 k-points): 15 s on 16 vCPUs (AMD EPYC).", "r²SCAN relaxation (32 atoms, 24 k-points, 5 steps): 8 s on 16 vCPUs (AMD EPYC).", "r²SCAN single point with band energies, 4 runs (32 atoms, 24 k-points): from 9 s (bands at 35 k-points) to 15 s (bands at 53 k-points) on 16 vCPUs (AMD EPYC), summing to 43 s.", "Together these used 20 vCPU-minutes."]}}